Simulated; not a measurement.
{"formula": "MnInF3", "space_group": "Ama2", "property": "phonon spectrum", "method": {"name": "harmonic phonons by finite displacements in r²SCAN+U", "program": "Our DFT code for the forces and phonopy 4.13 for the interpolation, with our own scripts for the force constants and sums", "known_error": "In our tests of r²SCAN, 11 of 136 crystals with a measured structure had an imaginary mode, and in 7 crystals whose lowest mode was at 20i to 73i cm⁻¹, VASP's lay within 9 cm⁻¹ of it."}, "notes": ["The force constants are from frozen waves at 6 distinct wavevectors, on a superlattice that is at least 8 Å across.", "Its magnetic state has less symmetry than its space group, as has any distortion that comes with it, which can split modes, and where it makes two kinds of one named point, the softer is listed.", "The LO–TO splitting is from Born charges and ε∞ found by perturbation theory in our DFT code with PBEsol+U, on the crystal as relaxed in PBEsol+U, with a U of 3.9 eV on Mn, so the longitudinal modes and the highest frequency are less sure than the rest.", "The optical frequencies at Γ are without the shift of the longitudinal modes.", "The zone's boundary is listed only where a wave doubles the cell.", "The dispersion's lines are in the reciprocal axes of the conventional cell, and run from Γ up to the wave that doubles the primitive cell. A point with * is interpolated, which is least sure for the lowest branches, and can make a real mode imaginary. At ζ = 0 the longitudinal modes have their shift for that direction. On a superlattice under 10 Å across, a low mode with * can be off by half or more, as one was in our test of HfVGe. The moments make some equivalent directions unlike. Each line is only one of those, and its indices don't say which.", "A negative frequency is an imaginary one.", "Wavevectors q are in the reciprocal axes of the conventional cell. After ≡ comes the shortest equivalent one.", "The remaining notes are on the crystal's structure and ground state.", "In our tests on five chlorides and bromides, the gap in r²SCAN with a U was up to 1.5 eV too narrow. We have tested no fluoride, whose gap may be several eV too narrow.", "r²SCAN+U can choose the wrong magnetic order, or give one to a crystal that really has none."], "caution": "Some of these results are doubtful; see the notes after them.", "structure": {"cell": {"a": 4.039, "b": 13.65, "c": 6.732}, "sites": [["Mn", "4b", 0.25, 0.0995, 0], ["In", "4b", 0.25, 0.3737, 0.0018], ["F", "4b", 0.25, 0.1149, 0.2984], ["F", "4b", 0.25, 0.2266, 0.8555], ["F", "4b", 0.25, 0.4398, 0.4938]], "relaxed_in": "r²SCAN+U (U = 1.7 eV on Mn)", "starting_structure": "a calculated one from the Alexandria database"}, "values": {"has_imaginary_modes": true, "most_imaginary_frequency_cm-1": -28, "most_imaginary_at": "q = (1/2, 1/2, 1/2)", "highest_frequency_cm-1": 484, "optical_frequencies_at_gamma_cm-1": [22, 34, 46, 52, 56, 81, 92, 104, 106, 119, 128, 130, 134, 152, 157, 159, 183, 232, 246, 285, 300, 387, 396, 398, 424, 434, 454], "highest_longitudinal_frequency_at_gamma_cm-1": 475, "frequencies_at_zone_boundary_cm-1": {"q = (1/2, 1/2, 1/2)": [-28, -14, 37, 40, 56, 57, 62, 64, 84, 95, 109, 112, 127, 128, 156, 164, 198, 200, 216, 230, 242, 244, 262, 269, 357, 357, 414, 414, 463, 465], "q = (0, 0, 1) ≡ (0, 1, 0)": [-20, 16, 24, 32, 36, 46, 52, 64, 85, 90, 97, 100, 106, 116, 136, 145, 146, 161, 178, 193, 215, 275, 296, 327, 387, 396, 404, 412, 454, 484], "q = (0, 1/2, 1/2)": [-7, 17, 34, 35, 37, 46, 49, 66, 85, 90, 100, 101, 106, 128, 129, 136, 152, 164, 172, 196, 234, 262, 286, 296, 387, 412, 413, 438, 454, 463], "q = (1/2, 0, 1) ≡ (1/2, 1, 0)": [38, 38, 43, 43, 54, 55, 62, 62, 106, 106, 117, 118, 132, 133, 154, 154, 169, 170, 228, 229, 239, 240, 268, 269, 360, 361, 417, 417, 467, 468], "q = (1/2, 0, 0)": [38, 38, 50, 50, 59, 59, 71, 71, 97, 98, 109, 109, 130, 131, 153, 153, 174, 175, 224, 225, 244, 244, 277, 278, 360, 360, 414, 414, 465, 467]}, "dispersion_cm-1": {"(ζ, 0, 0)": {"ζ = 0": [0, 0, 0, 22, 34, 51, 52, 56, 81, 92, 106, 119, 125, 128, 130, 134, 157, 159, 183, 219, 232, 246, 285, 300, 396, 398, 424, 431, 434, 454], "ζ = 1/6*": [-25, -20, 22, 44, 50, 56, 57, 85, 86, 90, 95, 112, 116, 133, 142, 150, 164, 175, 188, 212, 233, 248, 277, 292, 385, 386, 419, 422, 450, 462], "ζ = 1/4*": [-21, -16, 33, 50, 53, 61, 64, 81, 88, 95, 103, 110, 116, 138, 146, 157, 162, 182, 206, 209, 240, 247, 273, 283, 374, 378, 416, 419, 457, 466], "ζ = 1/2": [38, 38, 50, 50, 59, 59, 71, 71, 97, 98, 109, 109, 130, 131, 153, 153, 174, 175, 224, 225, 244, 244, 277, 278, 360, 360, 414, 414, 465, 467]}, "(0, ζ, 0)": {"ζ = 0": [0, 0, 0, 28, 34, 46, 52, 56, 81, 92, 104, 106, 126, 130, 131, 134, 152, 157, 159, 183, 246, 269, 285, 318, 387, 396, 399, 434, 454, 475], "ζ = 1/2*": [6, 17, 18, 26, 34, 37, 47, 65, 81, 93, 100, 106, 114, 120, 133, 141, 149, 160, 175, 181, 231, 273, 289, 323, 387, 396, 399, 425, 454, 480], "ζ = 1": [-20, 16, 24, 32, 36, 46, 52, 64, 85, 90, 97, 100, 106, 116, 136, 145, 146, 161, 178, 193, 215, 275, 296, 327, 387, 396, 404, 412, 454, 484]}, "(0, 0, ζ)": {"ζ = 0": [0, 0, 0, 22, 34, 46, 55, 56, 81, 103, 104, 106, 119, 128, 130, 136, 152, 159, 161, 203, 232, 263, 286, 300, 387, 398, 424, 431, 454, 456], "ζ = 1/3*": [-21, -11, 30, 30, 34, 46, 57, 62, 85, 93, 101, 103, 118, 123, 128, 137, 153, 163, 167, 202, 231, 265, 286, 293, 387, 408, 422, 431, 454, 460], "ζ = 1/2*": [-18, -8, 35, 35, 36, 46, 53, 65, 86, 90, 100, 101, 113, 116, 128, 142, 152, 164, 173, 198, 227, 267, 286, 295, 387, 410, 420, 430, 454, 464], "ζ = 1": [-20, 16, 24, 32, 36, 46, 52, 64, 85, 90, 97, 100, 106, 116, 136, 145, 146, 161, 178, 193, 215, 275, 296, 327, 387, 396, 404, 412, 454, 484]}}, "density_of_states": {"bin_width_cm-1": 25, "percent_of_modes": [4, 9, 10, 9, 8, 8, 6, 5, 4, 5, 6, 2, 1, 0, 3, 3, 6, 1, 6, 0], "percent_imaginary": 4.0}, "mean_frequency_cm-1": null, "zero_point_energy_meV_per_atom": null, "vibrational_entropy_J_per_K_mol_atoms": null, "isochoric_heat_capacity_J_per_K_mol_atoms": null}, "ground_state": {"method": "r²SCAN+U", "program": "our DFT code", "energy_above_hull_meV_per_atom": 126, "magnetic_order": "antiferromagnetic"}, "notes_on_the_results": {"notes": ["There are imaginary modes at 3 of the 6 wavevectors that were calculated. The lowest calculated mode is 28i cm⁻¹ at q = (1/2, 1/2, 1/2). It has 60% of its kinetic energy on F and 34% on In. F moves furthest. So the crystal would distort at 0 K, unless zero-point motion prevents it. Heat can make such a structure stable, which harmonic phonons can't show.", "The sums over the modes don't count as values, since they need every mode to be real. With every imaginary mode, which is 4.0% of all, taken as a real one of the same size, the sums over the zone give a mean frequency of 187 cm⁻¹, a zero-point energy of 34.7 meV per atom, and at 298 K an entropy of 37.8 and a heat capacity of 22.7 J/(K·mol of atoms). The lowest gap in the spectrum runs from 327 to 357 cm⁻¹.", "The forces are those of its calculated antiferromagnetic order at 0 K.", "The remaining notes are on the crystal's structure and ground state.", "Another structure of this formula, one from the Materials Project in space group R3m, lies 72 meV per atom below the crystal."]}, "run_times": {"this_property": ["Our DFT code, r²SCAN+U single point, 138 runs (spin-polarised): from 6 s (20 atoms, 48 k-points) to 83 s (40 atoms, 24 k-points) on 16 vCPUs, summing to 72 min.", "Our DFT code, PBEsol+U single point (20 atoms, 36 k-points, spin-polarised): 18 s on 4 vCPUs (Intel Xeon).", "Our DFT code, PBEsol+U relaxation, 2 runs (20 atoms, spin-polarised): 29 s (120 k-points, 2 steps) and 35 s (36 k-points, 10 steps) on 16 vCPUs (Intel Xeon).", "Our DFT code, PBEsol+U single point with band energies, 4 runs (20 atoms, 120 k-points, spin-polarised): from 11 s (bands at 19 k-points) to 41 s (bands at 65 k-points) on 16 vCPUs, summing to 1.7 min.", "Our DFT code, PBEsol+U DFPT permittivity and Born charges with their ground state (20 atoms, 48 k-points, further k-points of its own for the field's response, spin-polarised): 29 s on 16 vCPUs (AMD EPYC).", "phonopy, phonon spectrum and thermal properties from given force constants (10 atoms): 3 s on 4 vCPUs (Intel Xeon).", "phonopy, phonon density of states from given force constants (10 atoms): 2 s on 4 vCPUs (Intel Xeon).", "phonopy, phonon dispersion from given force constants (10 atoms): 1 s on 4 vCPUs (Intel Xeon).", "Together these used 20 vCPU-hours."]}}